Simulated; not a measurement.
{"formula": "YbP", "space_group": "Fm-3m", "property": "the elastic constants, and the bulk, shear and Young's moduli", "method": {"name": "small strains, starting from the crystal as relaxed in PBE", "program": "our DFT code", "run_in": "PBE", "as_run": ["Our DFT code strained the relaxed crystal, in PBE."], "in_general": "The cell is strained slightly along each independent direction, its atoms are relaxed, and the elastic constants are read from the stresses, in the ground state's own method and magnetic order. The moduli are Hill's means for a dense polycrystal at 0 K. They say how a perfect crystal gives at first, and nothing of when it yields or breaks. Our DFT code, VASP or ABINIT gives the forces and stresses, and our own scripts fit the constants to them. Outside our DFT code they also relax the atoms, and they correct VASP's stress for its cutoff."}, "notes": ["Our DFT code strained the relaxed crystal, in PBE."], "values": {"bulk_modulus_in_GPa": 67, "shear_modulus_in_GPa": 39, "Young's_modulus_in_GPa": 99}, "structure": {"cell": {"a": 5.615}, "sites": [["Yb", "4a", 0, 0, 0], ["P", "4b", 0.5, 0.5, 0.5]], "relaxed_in": "PBE", "starting_structure": "a calculated one from the Materials Project"}, "notes_on_the_results": {"notes": ["Elastic constants in GPa (atoms relaxed under strains of about 2%): C₁₁ = 165, C₁₂ = 17.1, C₄₄ = 25.0.", "A polycrystal, by Hill's mean: bulk modulus 66.5 GPa, shear modulus 39.4 GPa, Young's modulus 98.7 GPa, Poisson's ratio 0.25."]}, "run_times": {"this_calculation": ["Our DFT code, PBE relaxation in a fixed cell for the elastic constants, 2 runs (2 atoms, 21×21×21 k-mesh, 1 step): 5 to 10 s each on 16 vCPUs."]}}